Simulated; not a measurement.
{"formula": "CsNaTlAs", "space_group": "Imm2", "property": "spin–orbit splittings at the band edges", "method": {"name": "r²SCAN with spin–orbit coupling", "program": "dft", "known_error": "In our tests on 11 semiconductors with no atom heavier than tellurium, r²SCAN's split-off energies were typically 5% under the measured ones (in Carrier and Wei, arXiv:cond-mat/0403409), while its gaps are usually too narrow, and its spin splittings have had only one test against measurement (Sakano et al., arXiv:1205.3005)."}, "notes": ["The bands, and so the gap, were made self-consistent with spin–orbit coupling, with no atom moved.", "Coordinates of k are in the reciprocal axes of the conventional cell."], "caution": "The crystal's structure or ground state is in some doubt; see the notes after the results.", "values": {"r²SCAN_gap_without_the_coupling_eV": 0.2, "r²SCAN_gap_with_the_coupling_eV": 0.2, "valence_top_at": "near k = (0, 0.25, 1)", "conduction_bottom_at": "zone-boundary point k = (0.5, 0.5, 0.5)", "valence_spin_splitting_meV": 23, "conduction_spin_splitting_meV": 36}, "structure": {"cell": {"a": 4.477, "b": 5.533, "c": 11.784}, "sites": [["Cs", "2a", 0, 0, 0], ["Na", "2a", 0, 0, 0.3352], ["Tl", "2a", 0, 0, 0.6202], ["As", "2b", 0, 0.5, 0.2629]], "relaxed_in": "r²SCAN+rVV10", "starting_structure": "a calculated one from the Alexandria database"}, "ground_state": {"method": "r²SCAN+rVV10", "program": "dft", "energy_above_hull_meV_per_atom": 89, "magnetic_order": "none"}, "notes_on_the_results": {"notes": ["Without the coupling, neither edge is a threefold level that lies clear of the other bands, so no split-off energy is given.", "Spins at the valence edge: the band's two branches lie 23 meV apart, with their spins along [1 0 0]. The edge is a valley away from the k-points at which time reversal makes them meet, so it has no linear coefficient. Of such points the band comes nearest to the edge at the zone-boundary point k = (0, 0, 1), 65 meV lower, near which its branches part by 2αk, with α of 0.46 eV Å along [1 0 0], 0.13 along [0 1 0], and next to nothing at right angles to both.", "Spins at the conduction edge: the band's two branches lie 36 meV apart, with their spins along [0 0 1]. The edge is a valley away from the k-points at which time reversal makes them meet, so it has no linear coefficient. Of such points the band comes nearest to the edge at the zone-boundary point k = (0.5, 0.5, 0), 14 meV higher, near which its branches part by 2αk, with α of 0.51 eV Å along [3 2 0], 0.11 along [0 0 1], and next to nothing at right angles to both.", "The remaining notes are on the crystal's structure and ground state.", "In r²SCAN+rVV10, a gap as narrow as this crystal's is often half the real one, or less."]}, "run_times": {"this_property": ["r²SCAN single point, 2 runs (4 atoms): 8 s (75 k-points) and 19 s (320 k-points) on 4 vCPUs (Intel Xeon).", "r²SCAN single point with band energies, 3 runs (4 atoms, 147 k-points): from 11 s (bands at 17 k-points) to 29 s (bands at 35 k-points) on 4 vCPUs (Intel Xeon), summing to 69 s.", "r²SCAN+SOC single point with band energies (4 atoms, 120 k-points, with a search for the band edges over many further k-points): 17 s on 16 vCPUs (Intel Xeon).", "Together these used 11 vCPU-minutes."]}}